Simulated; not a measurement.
{"formula": "Ca5(BO3)3F", "space_group": "Cm", "property": "a U for most anions' p and metals' d shells, and the gap", "method": {"name": "ACBN0, starting from the crystal as relaxed in r²SCAN", "program": "Octopus 16.4; Quantum ESPRESSO 7.5", "run_in": "PBEsol+U by ACBN0", "as_run": ["Octopus calculated a U, less its J, for each shell below, from its own orbitals and occupations by ACBN0, self-consistently in PBEsol, without spin or spin–orbit coupling and with no atom moved."], "by_quantity": ["band gap: PBEsol with ACBN0's U's"], "in_general": "ACBN0 gives most anions' p shells and most metals' filled or filling d shells a U, from their Hartree–Fock energy, self-consistently in PBEsol without spin–orbit coupling. Its orbitals aren't orthogonalised, which can change gaps by 1 eV. A magnet starts from its ground state's order, and its orbitals' states aren't searched. On 67 crystals, four magnetic, our tests missed measured gaps by 0.5 eV on average, and by up to 2.4. Octopus calculates the U's and the bands, and Quantum ESPRESSO checks the gap with the same U's. Our own scripts read the gaps from them."}, "notes": ["Octopus calculated a U, less its J, for each shell below, from its own orbitals and occupations by ACBN0, self-consistently in PBEsol, without spin or spin–orbit coupling and with no atom moved.", "The band edges were sought on the k-mesh, and at the ground state's own edges and nearest valleys."], "structure": {"cell": {"a": 8.122, "b": 16.041, "c": 3.534, "beta": 100.77}, "sites": [["Ca", "2a", 0, 0, 0], ["Ca", "4b", 0.112, 0.3824, 0.2933], ["Ca", "4b", 0.235, 0.1783, 0.6357], ["B", "2a", 0.3542, 0, 0.6758], ["B", "4b", 0.4194, 0.304, 0.0495], ["O", "2a", 0.1822, 0, 0.5869], ["O", "4b", 0.0569, 0.1453, 0.06], ["O", "4b", 0.2639, 0.3272, 0.8476], ["O", "4b", 0.4321, 0.2282, 0.2368], ["O", "4b", 0.4413, 0.0742, 0.7212], ["F", "2a", 0.7952, 0, 0.3928]], "relaxed_in": "r²SCAN", "starting_structure": "a measured one from the Crystallography Open Database"}, "values": {"band_gap_by_ACBN0_in_eV": 6.77, "mean_U_of_the_most_electronegative_anion's_p_shell_by_ACBN0_in_eV": 5.0}, "notes_on_the_results": {"notes": ["Hubbard U: F 2p 5.04, O1 2p 7.61, O2 2p 7.71, O3 2p 7.76, O4 2p 7.71 and O5 2p 7.54 eV. No other shell gets one. A state counts towards a U by its share on that shell, so the U is smaller, often by half, where the shell's band mixes with another.", "Band gap: those U's give 6.77 eV (Quantum ESPRESSO, which checks it, gives 6.80 eV). It is direct. In plain PBEsol, on the same structure, the gap is 4.24 eV."]}, "run_times": {"this_calculation": ["Octopus, PBEsol ACBN0 self-consistent DFT+U ground state with a second run without U (18 atoms, 16 k-points, 22×48×54 real-space grid): 12 min on 16 vCPUs (AMD EPYC)."]}}